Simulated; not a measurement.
{"series": "Capture at the levels of Ge_Si–H_i in α-quartz SiO₂", "what_changes": "the charge", "about": "These values are gathered from the members' own records, and the series may have further members that aren't given here. A pair of members is compared in the methods that have both. The methods disagree on it if two put it in opposite orders, each by more than any stated margin, and it's otherwise too close to tell if one is within that margin. Signs are counted likewise. A percentage is null where the mean size is within the margin. Agreement between methods doesn't show that they're right.", "quantities": [{"quantity": "the level above the valence band, in eV", "methods_and_checks": ["DFT, in supercells of 120 to 224 sites, with the screened hybrid HSE06, r²SCAN with 1/ε∞ of exact exchange (DD-r²SCAN), the middle-range hybrid HISS and plain r²SCAN. Each has its own band edges and its own curves, along the line between the two charges' minima. A small v is a vacancy. HSE06's levels passed their lab check, missing 55 measured ones, mostly in Si, Ge and GaN, by 0.13 eV on average (10% of the gap), while HISS's and r²SCAN's failed it. HSE06's differences within a host missed by 0.14 eV, nearly their own mean size, its only three in oxides were about 0.4 eV too shallow, and no gate oxide or silicon nitride was checked."], "members": [{"member": "(+1/0)", "note": "0 is never the stable charge. Its own record has further notes. In Ge_Si–H_i(0), Ge has left its site.", "HSE06": 4.98, "DD-r²SCAN": 6.72, "HISS": 5.8, "r²SCAN": 3.96}, {"member": "(0/-1)", "note": "0 is never the stable charge. Its own record has further notes. In Ge_Si–H_i(0), Ge has left its site. In Ge_Si–H_i(-1), Ge has left its site.", "HSE06": 4.54, "DD-r²SCAN": 6.39, "HISS": 5.28, "r²SCAN": 3.67}], "agreement": {"margin": 0.03, "all methods": {"on_each_member's_sign": {"agree": 2, "disagree": 0}, "on_each_pair's_order": {"disagree": 0}}, "DD-r²SCAN against HSE06": {"on_each_member's_sign": {"agree": 2, "disagree": 0}, "on_each_pair's_order": {"disagree": 0}, "mean_difference": 1.79, "mean_absolute_difference_as_percent_of_the_mean_size": 37.7, "mean_absolute_difference_in_changes_between_members_as_percent_of_their_mean_size": 25.0}, "HISS against HSE06": {"on_each_member's_sign": {"agree": 2, "disagree": 0}, "on_each_pair's_order": {"disagree": 0}, "mean_difference": 0.78, "mean_absolute_difference_as_percent_of_the_mean_size": 16.4, "mean_absolute_difference_in_changes_between_members_as_percent_of_their_mean_size": 18.2}, "r²SCAN against HSE06": {"on_each_member's_sign": {"agree": 2, "disagree": 0}, "on_each_pair's_order": {"disagree": 0}, "mean_difference": -0.945, "mean_absolute_difference_as_percent_of_the_mean_size": 19.9, "mean_absolute_difference_in_changes_between_members_as_percent_of_their_mean_size": 34.1}}}, {"quantity": "the mean of the two charges' relaxation energies, in eV", "methods_and_checks": ["DFT, in supercells of 120 to 224 sites, with the screened hybrid HSE06, r²SCAN with 1/ε∞ of exact exchange (DD-r²SCAN), the middle-range hybrid HISS and plain r²SCAN. Each has its own band edges and its own curves, along the line between the two charges' minima. A small v is a vacancy. These missed their lab check: 20 in HSE06, mostly in GaN, were too large by 0.17 eV on average (53% of their mean), as an offset and not a factor, though changes within a host were good to 28%."], "members": [{"member": "(+1/0)", "note": "0 is never the stable charge. Its own record has further notes. In Ge_Si–H_i(0), Ge has left its site. r²SCAN's rests on an extended curve.", "HSE06": 2.79, "DD-r²SCAN": 3.22, "HISS": 3.13}, {"member": "(0/-1)", "note": "0 is never the stable charge. Its own record has further notes. In Ge_Si–H_i(0), Ge has left its site. In Ge_Si–H_i(-1), Ge has left its site.", "HSE06": 1.71, "DD-r²SCAN": 1.86, "HISS": 1.85, "r²SCAN": 1.64}]}, {"quantity": "the classical barrier to capturing an electron, in eV, where the level is in the gap and the curves give one under 2.5", "methods_and_checks": ["DFT, in supercells of 120 to 224 sites, with the screened hybrid HSE06, r²SCAN with 1/ε∞ of exact exchange (DD-r²SCAN), the middle-range hybrid HISS and plain r²SCAN. Each has its own band edges and its own curves, along the line between the two charges' minima. A small v is a vacancy. These missed their lab check: half of 16 in HSE06 were 0.12 to 2.3 eV where the measured activation energy is under 0.09, so a high one doesn't show that the real capture is slow."], "members": [{"member": "(+1/0)", "note": "0 is never the stable charge. Its own record has further notes. In Ge_Si–H_i(0), Ge has left its site. HSE06's is not found, as the level stops moving."}, {"member": "(0/-1)", "note": "0 is never the stable charge. Its own record has further notes. In Ge_Si–H_i(0), Ge has left its site. In Ge_Si–H_i(-1), Ge has left its site."}]}, {"quantity": "the classical barrier to capturing a hole, in eV, where the level is in the gap and the curves give one under 2.5", "methods_and_checks": ["DFT, in supercells of 120 to 224 sites, with the screened hybrid HSE06, r²SCAN with 1/ε∞ of exact exchange (DD-r²SCAN), the middle-range hybrid HISS and plain r²SCAN. Each has its own band edges and its own curves, along the line between the two charges' minima. A small v is a vacancy. These missed their lab check: half of 16 in HSE06 were 0.12 to 2.3 eV where the measured activation energy is under 0.09, so a high one doesn't show that the real capture is slow."], "members": [{"member": "(+1/0)", "note": "0 is never the stable charge. Its own record has further notes. In Ge_Si–H_i(0), Ge has left its site."}, {"member": "(0/-1)", "note": "0 is never the stable charge. Its own record has further notes. In Ge_Si–H_i(0), Ge has left its site. In Ge_Si–H_i(-1), Ge has left its site. HSE06's is not found, as too few points count. r²SCAN's rests on an extended curve."}]}]}